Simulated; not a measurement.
{"formula": "MgFe3Rh4", "space_group": "Pmmm", "property": "plasma frequency and Fermi velocity", "method": {"name": "r²SCAN", "program": "The DFT code and BoltzTraP2 26.3.1", "known_error": "In our tests on 28 metals, its plasma frequencies missed the measured ones by 13% in the median and were mostly too high, most of all in the magnets Fe and FeSn, at 1.7 and 2.6 times the measured."}, "notes": ["BoltzTraP2 interpolated the bands from 322 irreducible k-points. The sums over the Fermi surface are at 300 K, without spin–orbit coupling. The plasma frequency is Drude's, unscreened. All electrons are taken to have one mean free path λ, which isn't calculated. Correlations that make electrons heavier are left out.", "These are the figures of the magnetic order that is given, and can change much with that order.", "The remaining notes are on the crystal's structure and ground state.", "r²SCAN puts the magnetic metals Cr, Fe and Co too low in energy beside many of their compounds, so one that has been made can seem unstable, most of all where that element is among its competing phases.", "r²SCAN can give a metal moments that are too large, or that the real one lacks, and can choose the wrong order."], "caution": "The crystal's structure or ground state is in some doubt; see the notes after the results.", "structure": {"cell": {"a": 3.006, "b": 4.273, "c": 8.527}, "sites": [["Mg", "1a", 0, 0, 0], ["Fe", "1c", 0, 0, 0.5], ["Fe", "2r", 0, 0.5, 0.2478], ["Rh", "1f", 0.5, 0.5, 0], ["Rh", "1h", 0.5, 0.5, 0.5], ["Rh", "2s", 0.5, 0, 0.2604]], "relaxed_in": "r²SCAN", "starting_structure": "a calculated one from the Alexandria database"}, "values": {"plasma_frequency_eV": 4.46, "rms_fermi_velocity_1e5_m_per_s": 5.98, "resistivity_times_mean_free_path_1e-16_ohm_m2": 19.9, "lowest_plasma_frequency_eV": 4.23, "highest_plasma_frequency_eV": 4.85, "resistivity_times_mean_free_path_along_best_axis_1e-16_ohm_m2": 15.0, "resistivity_times_mean_free_path_along_worst_axis_1e-16_ohm_m2": 26.1, "spin_polarisation_of_current_percent": 80}, "ground_state": {"method": "r²SCAN", "program": "dft", "energy_above_hull_meV_per_atom": 10, "magnetic_order": "ferromagnetic"}, "notes_on_the_results": {"notes": ["The plasma frequency is 4.85 eV along a, 4.27 along b and 4.23 along c, with a root mean square of 4.46.", "The resistivity times λ is 15.0 × 10⁻¹⁶ Ω m² along a, 21.7 along b and 26.1 along c, with a harmonic mean of 19.9.", "The mean plasma frequency is 4.23 eV for the majority spin and 1.40 eV for the minority spin, which add in squares. In these sums the two spins have 0.08 and 0.21 states per eV and atom, with root-mean-square velocities of 10.5 and 2.23 × 10⁵ m/s. With one relaxation time, the current's spin polarisation is 80%, in favour of the majority spin.", "The remaining notes are on the crystal's structure and ground state.", "The crystal lies 10 meV per atom above another structure of this formula, one built by analogy with a form of MgRh₄Zn₃, in space group R-3m.", "The ground state leaves out spin–orbit coupling, which is strong on Rh, and can change or remove the moments, and with them the order and any gap."]}, "run_times": {"this_property": ["r²SCAN single point with band energies, 3 runs (8 atoms, 800 k-points, spin-polarised): from 17 s (bands at 130 k-points) to 26 s (bands at 320 k-points) on 16 vCPUs, summing to 64 s.", "BoltzTraP2, band interpolation and Boltzmann transport, 2 runs (8 atoms): 33 s (19 bands, 130 irreducible k-points) and 34 s (18 bands, 322 irreducible k-points) on 4 vCPUs (Intel Xeon).", "Together these used 22 vCPU-minutes."]}}